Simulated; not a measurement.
{"formula": "YIr2Ga2", "space_group": "I4/mmm", "property": "Mössbauer parameters", "of": {"nucleus": "193Ir"}, "method": {"name": "r²SCAN", "program": "dft", "known_error": "These runs use's own PAW data, which differ from the ground state's."}, "notes": ["Spin–orbit coupling is left out, which can move the gradients at and beside Ir. In our tests it moved some heavy elements' by next to nothing, and Bi's in Bi₂Se₃ by over half."], "caution": "The crystal's structure or ground state is in some doubt; see the notes after the results.", "values": {"sites": {"Ir": {"isomer_shift_mm_per_s": -0.35, "quadrupole_splitting_mm_per_s": 2.1, "Vzz_1e21_V_per_m2": 13.6, "asymmetry": 0, "Vzz_axis": "along c"}}}, "structure": {"cell": {"a": 4.228, "c": 9.908}, "sites": [["Y", "2a", 0, 0, 0], ["Ir", "4d", 0, 0.5, 0.25], ["Ga", "4e", 0, 0, 0.3755]], "relaxed_in": "r²SCAN", "starting_structure": "a calculated one from the Alexandria database"}, "ground_state": {"method": "r²SCAN", "program": "dft", "energy_above_hull_meV_per_atom": 16, "magnetic_order": "none"}, "notes_on_the_results": {"notes": ["The parameters are for atoms at rest. Velocities are for the γ ray of 73 keV. The splitting has the sign of eQVzz, for the ground level's tabulated quadrupole moment Q of +751 mb (Stone, IAEA, INDC(NDS)-0833, 2021).", "By Löwdin's projections in the DFT code, Ir's d orbitals hold 8.10 electrons, and dxy + dx²−y² − (dxz + dyz)/2 − dz² is −0.15, with z along the axis of Vzz. These counts move charge from anions to cations, so they compare only between sites with like neighbours, and to about 0.03 electron. A positive imbalance makes Vzz more positive, but uneven p orbitals, which aren't counted, often outweigh it.", "The isomer shift is against Ir metal, from the density at the nucleus by a straight line that is fitted to the measured shifts of 7 sites. So few sites make the known error itself unsure, and five of them are complex ions, which we calculated in salts of our own choice.", "The remaining notes are on the crystal's structure and ground state.", "Another structure of this formula, one from OQMD in space group P4/nmm, lies 11 meV per atom below the crystal."]}, "run_times": {"this_property": ["r²SCAN single point with electric field gradients (5 atoms, 4,500 k-points): 58 s on 4 vCPUs (Intel Xeon).", "r²SCAN single point with electric field gradients on a coarser k-mesh as a check (5 atoms, 2,025 k-points): 21 s on 4 vCPUs (Intel Xeon).", "r²SCAN single point (5 atoms, 972 k-points): 8 s on 4 vCPUs (Intel Xeon).", "Together these used 5.8 vCPU-minutes."]}}